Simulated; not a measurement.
{"formula": "TlAgTe2", "space_group": "I-4m2", "property": "relaxed structure and ground state", "method": {"name": "revPBE", "program": "dft", "in_general": "The crystal is relaxed with density functional theory in a plane-wave PAW code, using revPBE, a GGA functional, with spin. DFT starts from a learned potential's guess (PET-MAD or PET-OMat) where that lies near the starting structure, and from the starting structure too where the guess goes far. A few collinear magnetic orders are tried wherever a moment survives, and the relaxation keeps the starting symmetry unless such an order lowers it. All this is at 0 K, for perfectly ordered crystals, without zero-point energy, spin–orbit coupling, a Hubbard U or long-range dispersion forces."}, "caution": "Some of these results are doubtful; see the notes after them.", "values": {"volume_Å3_per_atom": 31.5, "density_g_per_cm3": 7.48, "formation_energy_eV_per_atom": -0.043, "band_gap_eV": 0.0, "magnetic_order": "none"}, "structure": {"cell": {"a": 3.626, "c": 19.167}, "sites": [["Tl", "2a", 0, 0, 0], ["Ag", "2c", 0, 0.5, 0.25], ["Te", "4e", 0, 0, 0.3645]], "relaxed_in": "revPBE", "starting_structure": "a calculated one from the Materials Project", "before_relaxation": {"space_group": "I-4m2", "cell": {"a": 3.569, "c": 19.01}, "sites": [["Tl", "2a", 0, 0, 0], ["Ag", "2c", 0, 0.5, 0.25], ["Te", "4e", 0, 0, 0.3653]]}}, "notes_on_the_results": {"notes": ["Relaxed TlAgTe₂: space group I-4m2, 4 atoms in the primitive cell, 31.50 Å³ per atom, 7.48 g/cm³", "Neighbours: Tl has 4 Tl at 3.63 Å and 8 Te at 3.65 Å. Ag has 4 Te at 2.85 Å and 4 Ag at 3.63 Å. Te has 2 Ag at 2.85 Å (79° apart) and 4 Tl at 3.65 Å.", "Formation energy: −0.043 eV per atom, from hcp Tl (space group P6_3/mmc), fcc Ag (space group Fm-3m) and trigonal Te (space group P3_121).", "Magnetism: no moments. No lower state came from starting with parallel spins.", "Band gap (revPBE): none, so it is a metal. The density of states at the Fermi level, averaged over about 0.1 eV, is 0.39 per eV per atom."], "on_the_method": {"caveats": ["This structure dates from 1964 and is doubtful: its published cell changes greatly when it is relaxed."]}}, "run_times": {"this_calculation": ["The learned potential PET-MAD, first guess at the structure, which DFT may not use (4 atoms): 10 s on 4 vCPUs (AMD EPYC).", "revPBE single point, 4 runs (4 atoms): from 4 s (100 k-points, spin-polarised) to 10 s (256 k-points, spin-polarised, light settings) on 4 vCPUs, summing to 22 s.", "revPBE relaxation (4 atoms, 324 k-points, 9 steps): 58 s on 4 vCPUs (Intel Xeon).", "revPBE relaxation (4 atoms, 1,944 k-points, 6 steps): 22 s on 16 vCPUs (AMD EPYC).", "revPBE single point with band energies (4 atoms, 400 k-points, bands at 157 k-points): 20 s on 4 vCPUs (Intel Xeon).", "Together these used 13 vCPU-minutes."]}}